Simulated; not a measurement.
{"formula": "Sr6ZnOs2O12", "space_group": "C2/m", "property": "Mössbauer parameters", "of": {"nucleus": "189Os"}, "method": {"name": "r²SCAN", "program": "dft", "known_error": "These runs use the DFT code's usual PAW data, as the ground state did."}, "notes": ["The parameters are for atoms at rest. Velocities are for the γ ray of 36.2 keV. The coupling is eQVzz, for the ground level's tabulated quadrupole moment Q of +860 mb (Stone, IAEA, INDC(NDS)-0833, 2021).", "The hyperfine field rests on the calculated magnetic order, leaves out its orbital and dipolar parts, which can be as large, and isn't given as a value. It has hardly been tested at this nucleus, and may be several times off.", "The isomer shift is against a source of ¹⁸⁹Ir, from the density at the nucleus by a straight line that is fitted to the measured shifts of 5 sites. So few sites, none of them in an alloy, make the known error itself unsure, and three of them are complex ions, which we calculated in salts of our own choice. We haven't compared this nucleus's calculated couplings with measured ones.", "Spin–orbit coupling is left out, which can move the gradients at and beside Os. In our tests it moved some heavy elements' by next to nothing, and Bi's in Bi₂Se₃ by over half.", "The gradients are those of the magnetic state, whose order, uneven filling of the orbitals or slight distortion can give a site a gradient or an asymmetry that the structure's symmetry forbids.", "The gradient at Os depends on how its open d shell is filled, which spin–orbit coupling, left out here, can change. In our tests on four salts of Fe with nearly degenerate d orbitals, the splittings were mostly 1.6 to 3 times too large.", "The remaining notes are on the crystal's structure and ground state.", "With spin–orbit coupling a gap in r²SCAN is usually too narrow, so it needn't be nearer the real one than the gap without.", "The magnetic orders were compared without spin–orbit coupling, which is strong on Os, and can change which is lowest.", "r²SCAN can choose the wrong magnetic order, or give one to a crystal that really has none."], "caution": "The crystal's structure or ground state is in some doubt; see the notes after the results.", "values": {"sites": {"Os": {"isomer_shift_mm_per_s": -0.14, "quadrupole_coupling_mm_per_s": 1.95, "Vzz_1e21_V_per_m2": 2.74, "asymmetry": 0.3, "Vzz_axis": "towards a neighbouring O", "contact_hyperfine_field_T": null}}}, "structure": {"cell": {"a": 16.715, "b": 5.576, "c": 6.885, "beta": 113.84}, "sites": [["Sr", "4i", 0.1103, 0, 0.7086], ["Sr", "4i", 0.2057, 0, 0.293], ["Sr", "4i", 0.4519, 0, 0.7138], ["Zn", "2a", 0, 0, 0], ["Os", "4i", 0.3319, 0, 0.0008], ["O", "4e", 0.25, 0.25, 0], ["O", "4i", 0.0558, 0, 0.3313], ["O", "4i", 0.2798, 0, 0.682], ["O", "4i", 0.3858, 0, 0.3174], ["O", "8j", 0.0873, 0.2607, 0.0011]], "relaxed_in": "r²SCAN", "starting_structure": "a guess, made by putting other elements into another crystal's structure, and relaxing or resizing it with learned potentials"}, "ground_state": {"method": "r²SCAN", "program": "dft", "energy_above_hull_meV_per_atom": 0, "magnetic_order": "antiferromagnetic"}, "notes_on_the_results": {"notes": ["At Os the calculation gives a contact hyperfine field of size 93.4 T.", "By Löwdin's projections in the DFT code, Os's d orbitals hold 5.77 electrons, and dxy + dx²−y² − (dxz + dyz)/2 − dz² is −0.04, with z along the axis of Vzz. These counts move charge from anions to cations, so they compare only between sites with like neighbours, and to about 0.03 electron. A positive imbalance makes Vzz more positive, but uneven p orbitals, which aren't counted, often outweigh it.", "The remaining notes are on the crystal's structure and ground state.", "Without a U, the gap in r²SCAN of a compound with moments on an open d shell can be several times too narrow."]}, "run_times": {"this_property": ["r²SCAN single point with electric field gradients (21 atoms, 144 k-points, spin-polarised): 2.9 min on 4 vCPUs (Intel Xeon).", "r²SCAN single point (21 atoms, 144 k-points, spin-polarised): 88 s on 16 vCPUs (Intel Xeon).", "Together these used 35 vCPU-minutes."]}}